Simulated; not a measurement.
{"formula": "Ti2CuSn", "space_group": "P4/mmm", "property": "orbital make-up of the electronic states", "method": {"name": "r²SCAN, with Löwdin's projections of the states", "program": "our DFT code", "known_error": "In our tests on 61 crystals, our DFT code and VASP agreed within 0.05 eV on a centre and 1 point on a share nine times in ten, but another choice of orbitals often changes a share by 10 to 60% of itself, and typically moves a centre by 0.1 eV, or by 0.3 for an early metal's d and 0.7 for a metal's p."}, "notes": ["Our DFT code projects the states on free atoms' orbitals, made orthogonal by Löwdin's method, and our own script averages over energy, so counts and shares are approximate.", "A shell's centre is the mean energy of the middle 80% of its filled states, over all its element's atoms, and its marks are the means around their 10% and 90% points. Its count includes its share of the bonds, so a formally empty shell has one too.", "Energies are from the Fermi level, and states are counted down to −12 eV, or −17 for Ti 3d, Sn 5s and Sn 5p. A shell may have gaps between its marks, so its centre is a mean and needn't be a level. Weight in a distant band can pull a mark far out, and the centre too.", "Densities of states are of both spins, and are converged to about 5%, except beside narrow peaks and in dips. Those at the Fermi level are averaged over about 0.1 eV, so beside a steep edge they take in its tail.", "The rest of the states lies in shells that aren't named, such as most elements' outer s, or in no orbital, as between the atoms. Most metals' empty p shells aren't projected on, so their neighbours' counts and shares take in part of that weight.", "These states are calculated without spin–orbit coupling, which would split Sn 5p.", "The remaining notes are on the crystal's structure and ground state.", "r²SCAN can give a metal moments that are too large, or that the real one lacks, and can choose the wrong order."], "structure": {"cell": {"a": 3.985, "c": 4.202}, "sites": [["Ti", "2e", 0, 0.5, 0.5], ["Cu", "1a", 0, 0, 0], ["Sn", "1c", 0.5, 0.5, 0]], "relaxed_in": "r²SCAN", "starting_structure": "a calculated one from the Alexandria database"}, "values": {"filled_shells": {"Ti 3d": {"electrons_per_atom": 3.0, "centre_eV": -1.85, "lower_mark_eV": -4.3, "upper_mark_eV": -0.5}, "Cu 3d": {"electrons_per_atom": 9.7, "centre_eV": -3.31, "lower_mark_eV": -4.0, "upper_mark_eV": -2.3}, "Sn 5s": {"electrons_per_atom": 1.4, "centre_eV": -8.44, "lower_mark_eV": -9.8, "upper_mark_eV": -4.2}, "Sn 5p": {"electrons_per_atom": 3.3, "centre_eV": -3.5, "lower_mark_eV": -5.6, "upper_mark_eV": -1.2}}, "states_at_the_fermi_level_per_eV_per_atom": 0.28, "mean_states_per_eV_per_atom_in_ranges_from_the_fermi_level": {"−1.5 to 0 eV": 0.66, "−0.3 to 0 eV": 0.28, "0 to 0.3 eV": 0.39, "0 to 1.5 eV": 0.93}, "shares_at_the_fermi_level_percent": {"Ti 3d": 78, "Sn 5p": 7, "Cu 3d": 7, "the rest": 9}, "states_at_the_fermi_level_per_eV_per_atom_of_its_element": {"Ti 3d": 0.44, "Cu 3d": 0.073, "Sn 5s": 0.004, "Sn 5p": 0.079}}, "ground_state": {"method": "r²SCAN", "program": "our DFT code", "energy_above_hull_meV_per_atom": 36, "magnetic_order": "antiferromagnetic"}, "notes_on_the_results": {"notes": ["Within 1.5 eV of the Fermi level the density of states, per eV and atom and averaged over about 0.1 eV, is highest (1.28) at the upper end of that range. Within 1.5 eV of the Fermi level it is lowest (0.28) at −0.10 eV."]}, "run_times": {"this_property": ["Our DFT code, r²SCAN single point with density of states (8 atoms, 405 k-points, 2,312-point k-mesh for the density of states, spin-polarised): 21 s on 16 vCPUs (AMD EPYC)."]}}